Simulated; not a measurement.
{"subject": "Diffusion of one Pb adatom on Al(110)", "series": ["Adatoms on Al(110), in which the adatom changes", "Pb adatoms on metals' fcc (110) faces, in which the substrate's metal changes"], "substrate": "The cell has Al₈₄ and one adatom, in 11.28 × 11.97 Å at 90°, and is 24.0 Å high. It was cut from the fcc crystal (a = 3.990 Å in r²SCAN+rVV10), with close-packed rows along x, and its lowest 36 atoms are held. The clean slab was relaxed in each semilocal method, also from one random shake, which found nothing lower by over 0.02 eV. No other reconstruction was tried, whatever the real face does.", "method": {"r²SCAN+rVV10": "Plane-wave PAW in the DFT code, with a cutoff of 450 eV (the middle of a smooth one), 3 × 3 k-points centred on Γ, Gaussian smearing of 0.15 eV extrapolated to zero, and a dipole correction. Sites and saddles were run without spin, unless a test of each found a lower magnetic state. Each site and saddle is converged to 0.03 eV/Å on DFT's own forces, and each saddle's DFT curvature along its path is negative or nearly zero, unless a doubt says otherwise. Forces had an SCF tolerance of 1e-6 eV an atom, which is looser than the default. Each energy had the default, and the program's search for lower electronic states.", "PBEsol": "Converged in the same way at its own lattice constant (+0.6%), with a cutoff of 420 eV. Its points began at r²SCAN+rVV10's, and it had no search of its own for other sites or paths.", "RPBE": "Converged in the same way at its own lattice constant (+1.9%), with a cutoff of 420 eV. Its points began at r²SCAN+rVV10's, and it had no search of its own for other sites or paths.", "search": "The learned potential PET-MAD-S v1.6.0, corrected to this case's 22 r²SCAN+rVV10 points, proposed the structures. From 7 unlike places it found 1 site and traced 2 paths between sites, and 2 exchanges with one surface atom, of which DFT followed the lowest if it came within about 0.6 eV of the hops. Every energy here is DFT's, but which sites a saddle joins, and the stability of each point in other directions, rest on that corrected potential.", "left_out": "The energies have no zero-point or thermal part, and no spin–orbit coupling. The cell is neutral, and the surface has no defects but those named."}, "known_errors": ["Against 87 measured barriers on flat faces, mostly of metals, r²SCAN+rVV10's median error is 26% (0.08 eV), more often too high than too low, which misses our mark of 20%. Between cases that share an adatom or a substrate and differ by over 0.1 eV, it has the right order in 169 of 186 pairs, with a mean error of 47% of the mean difference. The measurements have errors too, and those of different laboratories sometimes differ severalfold. On the 67 that all three have, the median errors are 25% in r²SCAN+rVV10, 26% in PBEsol and 19% in RPBE.", "Against 26 measured adsorption energies of metal atoms, nearly all on metals, r²SCAN+rVV10's median error is 26% (0.53 eV; always guessing the measured median gives 15%), and it binds too strongly in 21. That misses our mark of 10%.", "A harder search from other starts, begun on another potential, was made for 24 random cases of this sort. It changed none of 31 barriers by over 0.03 eV, and 2 more had a value in only one of the searches. Rearranged structures are only met by chance, and it met one over 0.1 eV below the usual search's lowest in 1 of those cases. In one its lowest site was 1.6 eV (20%) higher.", "In 15 random cases on flat metals, two more layers with a finer k-mesh and more vacuum changed barriers by a mean of 0.01 eV (2% of their mean size) and at most 0.03 eV, and adsorption energies by a mean of 0.04 eV (1% or less of their mean size) and at most 0.14 eV. In 1 case the larger cell gave no barrier. In one more the two cells' lowest sites were unlike structures, 2.8 eV apart.", "In 11 random cases on flat metals, a wider cell changed barriers by a mean of 0.01 eV (3% of their mean size) and at most 0.07 eV, and adsorption energies by a mean of 0.04 eV (1% of their mean size) and at most 0.11 eV. In one more the two cells' lowest sites were unlike structures, 1.1 eV apart."], "meanings": "An adsorption energy is from the clean slab and the free atom, and is negative where the atom binds. A barrier for hopping is the highest saddle on the lowest route that was found from the adatom's lowest site to a copy of it, less that site's energy. A structure counts as rearranged, and not as a site, if an atom of the slab has left its place, or if the adatom lies over 2 Å below where it would touch the slab from above (by covalent radii). In an exchange the adatom takes a surface atom's place, and that atom becomes the adatom. Its barrier also counts from the lowest site.", "energies_eV": {"barrier for hopping, in the easiest direction": {"r²SCAN+rVV10": 0.611, "PBEsol": 0.569, "RPBE": 0.527}, "barrier for hopping, in any other direction": {"r²SCAN+rVV10": 0.814, "PBEsol": 0.841, "RPBE": 0.672}, "barrier for exchange with a surface atom": {"r²SCAN+rVV10": 0.728, "PBEsol": 0.678, "RPBE": 0.646}, "adsorption energy": {"r²SCAN+rVV10": -3.755, "PBEsol": -4.006, "RPBE": -3.229}}, "agreement_between_methods": ["The barrier for hopping spans 0.084 eV among these 3 methods, or 15% of their mean size.", "The adsorption energy spans 0.777 eV among these 3 methods, or 21% of their mean size.", "Of the easiest hop and exchange, the easiest hop is lower in r²SCAN+rVV10, PBEsol and RPBE.", "They agree on the sign of each energy that more than one of them gives."], "rates_per_second": {"about": "At 25, 100, 250 and 400 °C, for crossing one copy of that saddle from the site that its barrier counts from, by transition-state theory with no tunnelling or recrossing. Every method takes r²SCAN+rVV10's prefactors, which treat the adatom alone, on a held slab, as a quantum harmonic oscillator. The prefactors haven't been checked against measurements, and an error of 0.1 eV in a barrier changes a rate 49-fold at 25 °C and 5.6-fold at 400 °C.", "hopping, in the easiest direction": {"prefactor": "1.2e12, 1.2e12, 1.2e12, 1.2e12 (from vibrations of 1.5, 1.7 and 2.4 THz at the site, and 2.2 and 2.4 THz across the saddle)", "r²SCAN+rVV10": "5.6e1, 6.7e3, 1.5e6, 3.2e7", "PBEsol": "2.9e2, 2.5e4, 3.9e6, 6.5e7", "RPBE": "1.5e3, 9.1e4, 1.0e7, 1.4e8", "fastest_over_slowest": "26, 14, 6.4, 4.3"}, "hopping, in any other direction": {"prefactor": "1.0e12, 1.0e12, 1.0e12, 1.0e12 (from vibrations of 1.5, 1.7 and 2.4 THz at the site, and 2.3 and 2.7 THz across the saddle)", "r²SCAN+rVV10": "1.7e-2, 1.0e1, 1.4e4, 8.1e5", "PBEsol": "6.1e-3, 4.4e0, 7.9e3, 5.1e5", "RPBE": "4.4e0, 8.4e2, 3.4e5, 9.3e6", "fastest_over_slowest": "7.2e2, 1.9e2, 42, 18"}, "exchange with a surface atom": {"prefactor": "1.2e12, 1.2e12, 1.2e12, 1.2e12 (assumed to be that for hopping in the easiest direction, so these rates may be tenfold off or more)", "r²SCAN+rVV10": "5.9e-1, 1.8e2, 1.2e5, 4.2e6", "PBEsol": "4.1e0, 8.3e2, 3.5e5, 1.0e7", "RPBE": "1.4e1, 2.2e3, 7.1e5, 1.7e7", "fastest_over_slowest": "24, 13, 6.2, 4.1"}}, "routes_in_r²SCAN+rVV10": {"barrier for hopping, in the easiest direction": "The route runs along the close-packed rows. On the corrected potential the route has 1 move, of 2.8 Å, and advances by (2.8, 0.0) Å.", "barrier for hopping, in any other direction": "The route runs across the close-packed rows. On the corrected potential the route has 1 move, of 4.0 Å, and advances by (0.0, -4.0) Å.", "barrier for exchange with a surface atom": "On the corrected potential the Al atom that is pushed out ends 5.1 Å from where the adatom was, across the close-packed rows."}, "sites_and_saddles_in_r²SCAN+rVV10": {"lowest site": {"place": "a hollow of the trough", "nearest_neighbours_A": "4 Al at 2.96, 1 Al at 3.07", "height_over_the_clean_slab's_outermost_atom_A": 1.73, "most_displaced_atom_of_the_slab": "Al, by 0.12 Å", "adatom's_Bader_charge_e": -0.34, "adatom's_Hirshfeld_moment_muB": 0.0, "change_in_the_work_function_eV": 0.0, "atoms_around_the_adatom_A": "Pb 0.00 0.00 0.00; Al 1.49 -1.93 -1.67; Al 1.49 1.93 -1.67; Al -1.49 -1.93 -1.67; Al -1.49 1.93 -1.67; Al 0.00 0.00 -3.07"}, "saddle of the hop in the easiest direction": {"energy_over_the_lowest_site_eV": 0.611, "place": "a long bridge, in the trough", "nearest_neighbours_A": "2 Al at 2.77, 2 Al at 3.28", "height_over_the_clean_slab's_outermost_atom_A": 1.76, "most_displaced_atom_of_the_slab": "Al, by 0.15 Å", "adatom's_Bader_charge_e": -0.28, "adatom's_Hirshfeld_moment_muB": 0.0, "change_in_the_work_function_eV": -0.02, "adatom's_rough_share_of_the_motion_along_the_path": 0.93, "atoms_around_the_adatom_A": "Pb 0.00 0.00 0.00; Al 0.00 -2.14 -1.75; Al 0.00 2.15 -1.75; Al 1.40 0.00 -2.96; Al -1.40 0.00 -2.97; Al -2.85 -2.01 -1.74; Al 2.86 -2.01 -1.74; Al 2.85 2.02 -1.74; Al -2.85 2.02 -1.74"}, "saddle of the hop in another direction": {"energy_over_the_lowest_site_eV": 0.814, "place": "a short bridge, on a row", "nearest_neighbours_A": "2 Al at 2.70", "height_over_the_clean_slab's_outermost_atom_A": 2.14, "most_displaced_atom_of_the_slab": "Al, by 0.28 Å", "adatom's_Bader_charge_e": -0.4, "adatom's_Hirshfeld_moment_muB": 0.0, "change_in_the_work_function_eV": -0.03, "adatom's_rough_share_of_the_motion_along_the_path": 0.94, "atoms_around_the_adatom_A": "Pb 0.00 0.00 0.00; Al -1.69 0.00 -2.11; Al 1.69 0.00 -2.11; Al 0.00 1.92 -3.28; Al 0.00 -1.92 -3.28; Al -1.42 3.97 -2.13; Al 1.42 3.97 -2.13; Al -1.42 -3.97 -2.13; Al 1.42 -3.97 -2.13"}, "saddle of the exchange": {"energy_over_the_lowest_site_eV": 0.728, "nearest_neighbours_A": "1 Al at 2.91, 1 Al at 2.98, 1 Al at 2.99, 1 Al at 3.12, 1 Al at 3.32", "height_over_the_clean_slab's_outermost_atom_A": 1.39, "most_displaced_atom_of_the_slab": "Al, by 1.96 Å, with its neighbours 1 Al at 2.65, 1 Al at 2.68, 1 Al at 2.69, 1 Pb at 2.98, 1 Al at 3.04 Å", "adatom's_Bader_charge_e": -0.2, "adatom's_Hirshfeld_moment_muB": 0.0, "change_in_the_work_function_eV": 0.08, "adatom's_rough_share_of_the_motion_along_the_path": 0.33, "atoms_around_the_adatom_A": "Pb 0.00 0.00 0.00; Al 2.35 -1.07 -1.33; Al -1.34 -2.64 -0.37; Al 0.84 0.81 -2.75; Al -0.57 2.77 -1.31; Al -1.96 0.73 -2.58; Al 2.26 2.80 -1.38; Al -3.46 -1.30 -1.34; Al 0.75 -3.01 -2.55"}, "end of the exchange": {"nearest_neighbours_A": "1 Al at 2.94, 1 Al at 2.97, 1 Al at 3.09, 1 Al at 3.13, 1 Al at 3.15, 1 Al at 3.26, 1 Al at 3.40", "height_over_the_clean_slab's_outermost_atom_A": 0.86, "most_displaced_atom_of_the_slab": "Al, by 3.05 Å, with its neighbours 1 Al at 2.63, 1 Al at 2.72, 1 Al at 2.74, 1 Al at 2.75, 1 Pb at 2.94 Å", "place": "in the place of the atom that it pushed out", "adatom's_Bader_charge_e": -0.13, "adatom's_Hirshfeld_moment_muB": 0.0, "change_in_the_work_function_eV": 0.09, "atoms_around_the_adatom_A": "Pb 0.00 0.00 0.00; Al -1.75 -2.30 0.57; Al 2.83 -0.14 -0.88; Al -1.53 1.75 -2.04; Al 1.32 1.83 -2.17; Al -3.05 -0.27 -0.75; Al 1.30 -2.08 -2.15; Al -1.52 -2.13 -2.17; Al -0.12 -0.16 -3.59; Al -0.11 3.81 -0.85; Al -0.11 -4.03 -0.74"}}, "clean_surface": {"work_function_eV": {"r²SCAN+rVV10": 4.03, "PBEsol": 4.01, "RPBE": 3.91}}, "free_atom": {"moment_muB": {"r²SCAN+rVV10": 2.0, "PBEsol": 2.0, "RPBE": 2.0}, "has_fractional_occupations_in": ["PBEsol"]}, "run_times": ["r²SCAN+rVV10 relaxation of a bulk metal in the DFT code (1 atoms): 7 s on 8 vCPUs (AMD EPYC).", "r²SCAN+rVV10 relaxation of a clean slab (84 atoms): 137 s on 16 vCPUs (AMD EPYC).", "search for sites and paths on the learned potential PET-MAD-S v1.6.0 (85 atoms): 172 s on 8 vCPUs (AMD EPYC).", "r²SCAN+rVV10 single points that steer the search in the DFT code, 3 runs (85 atoms): 14 to 21 s each on one H100.", "search for sites and paths on the learned potential PET-MAD-S v1.6.0, corrected to the DFT points so far, 2 runs (85 atoms): 563 to 570 s each on 8 vCPUs (AMD EPYC).", "r²SCAN+rVV10 points that settle a minimum, and its search for lower states, in the DFT code, 2 runs (85 atoms): 33 to 34 s each on one H100.", "r²SCAN+rVV10 points that settle a saddle, and its search for lower states, in the DFT code, 3 runs (85 atoms): 35 to 46 s each on one H100.", "r²SCAN+rVV10 single point of a clean slab, with the search for lower states, in the DFT code (84 atoms): 140 s on 16 vCPUs (AMD EPYC).", "r²SCAN+rVV10 states of a free atom in the DFT code (1 atoms): 122 s on 8 vCPUs (AMD EPYC).", "r²SCAN+rVV10 single points for the adatom's vibrations in the DFT code, 3 runs (85 atoms): 16 to 27 s each on one H100.", "PBEsol relaxation of a bulk metal in the DFT code (1 atoms): 5 s on 8 vCPUs (AMD EPYC).", "PBEsol relaxation of a clean slab, 2 runs (84 atoms): 12 to 55 s each on 16 vCPUs (AMD EPYC).", "PBEsol single point of a clean slab, with the search for lower states, in the DFT code (84 atoms): 99 s on 16 vCPUs (AMD EPYC).", "PBEsol states of a free atom in the DFT code (1 atoms): 67 s on 8 vCPUs (AMD EPYC).", "PBEsol points that settle a minimum, and its search for lower states, in the DFT code (85 atoms): 29 s on one H100.", "PBEsol points that settle a saddle, and its search for lower states, in the DFT code, 3 runs (85 atoms): 25 to 33 s each on one H100.", "RPBE relaxation of a bulk metal in the DFT code (1 atoms): 6 s on 8 vCPUs (AMD EPYC).", "RPBE relaxation of a clean slab, 2 runs (84 atoms): 13 to 66 s each on 16 vCPUs (AMD EPYC).", "RPBE single point of a clean slab, with the search for lower states, in the DFT code (84 atoms): 122 s on 16 vCPUs (AMD EPYC).", "RPBE states of a free atom in the DFT code (1 atoms): 34 s on 8 vCPUs (AMD EPYC).", "RPBE points that settle a minimum, and its search for lower states, in the DFT code (85 atoms): 25 s on one H100.", "RPBE points that settle a saddle, and its search for lower states, in the DFT code, 3 runs (85 atoms): 24 to 46 s each on one H100."]}